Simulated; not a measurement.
{"formula": "AgTaS3", "space_group": "Cmcm", "property": "point defect", "of": {"defect": "interstitial S"}, "method": {"name": "HSE06 supercell at one k-point, with the atoms held where r²SCAN left them after a search in PBEsol, and corrected for its size", "program": "VASP 6.6.1, with our DFT code for the band gap and the permittivities, and pydefect 0.10.1 for the correction", "known_error": "This sort of defect wasn't checked systematically, but donors' levels deeper than 0.1 eV were 0.3 eV from measured ones on average, and anion vacancies' 0.5 eV; those tests had no host whose gap r²SCAN closes."}, "notes": ["Charges from 0 to −2 were calculated, in a supercell of 50 atoms whose images lie 10.3 Å apart. There, at one mean-value k-point, away from Γ, VASP relaxed eight defect structures with PBEsol, and then, with r²SCAN, the best at each charge that the defect held. A relaxation stops, often at its first step in the second functional, once it is predicted to gain under 4 meV more in the first or 8 meV in the second, and that gain is counted. One that runs out of steps may have up to 50 meV left. The size correction (after Kumagai and Oba) uses a static permittivity of 12 to 20 by axis, from our DFT code's perturbation theory with r²SCAN. That functional gives this crystal next to no gap, so the permittivity is a rough one, from a coarse k-mesh that avoids the points of high symmetry, and with the response to a field in HSE06.", "VASP then ran HSE06 on one of the defect's structures and on the perfect cell, with the atoms held. Those are the states that were stable in r²SCAN or might become so, and the hybrid hasn't tested any other charge. The valence-band top is the perfect cell's highest level, moved by r²SCAN's step from its k-point to the true top, and the gap of 0.4 eV is HSE06's by our DFT code.", "The values leave out spin–orbit coupling.", "The remaining notes are on the crystal's structure and ground state.", "A real form can lie above another if it is made at high pressure or temperature. DFT can also misrank two forms, as r²SCAN puts rutile above anatase, and hcp Co above bcc.", "r²SCAN puts Cu's and Ag's filled d levels too high, so such a compound's gap is typically 0.6 to 1.1 eV too narrow, and can close."], "caution": "Some of these results are doubtful; see the notes after them.", "structure": {"cell": {"a": 3.387, "b": 14.139, "c": 7.781}, "sites": [["Ag", "4a", 0, 0, 0], ["Ta", "4c", 0, 0.2627, 0.25], ["S", "4c", 0, 0.8962, 0.25], ["S", "8f", 0, 0.3266, 0.5707]], "relaxed_in": "r²SCAN", "starting_structure": "a measured one from the Crystallography Open Database"}, "values": {"host_band_gap_eV": 0.39, "stable_charges": [0], "further_charges_may_be_stable": true, "transition_levels": []}, "ground_state": {"method": "r²SCAN", "program": "our DFT code", "energy_above_hull_meV_per_atom": 11, "magnetic_order": "none"}, "notes_on_the_results": {"notes": ["The defect is neutral at every Fermi level, with no level found in the gap. No positive state was found to be stable in the gap. No negative state was found to be stable in the gap.", "Counting from the valence-band top, the study from r²SCAN's energies, in the same gap, has no level in the gap.", "At a charge of 0, it has 1 S at 2.03 Å, and one Ag atom has moved 2.1 Å away from it.", "No run was made at a positive charge, since the search stops where PBEsol shows no level of the defect's own for more holes, so such a state isn't ruled out.", "Only its likeliest places were calculated, so a lower one may have been missed. At a charge of 0 it has pushed one Ag so far that it may have taken that atom's site, and left that atom as the interstitial. The two may then cost less apart. Only the nearest neighbours are listed, so longer bonds may be left out.", "In r²SCAN the crystal's bands meet or nearly do, so its step to the valence-band top is rough.", "The remaining notes are on the crystal's structure and ground state.", "The crystal lies 11 meV per atom above another structure of this formula, one from our own calculations in space group P-1."]}, "run_times": {"this_property": ["Our DFT code, r²SCAN single point (10 atoms, 60 k-points): 10 s on 4 vCPUs (Intel Xeon).", "Our DFT code, HSE06 single point with band energies, 2 runs (10 atoms, 80 k-points): 31 s (bands at 1 k-point) and 58 s (bands at 6 k-points) on 16 vCPUs (AMD EPYC).", "Our DFT code, HSE06 single point (10 atoms, 80 k-points): 23 s on 16 vCPUs (AMD EPYC).", "Our DFT code, r²SCAN single point with band energies (10 atoms, 108 k-points, bands at 4 k-points): 14 s on 4 vCPUs (Intel Xeon).", "Our DFT code, r²SCAN DFPT permittivity and Born charges with their ground state, stopped by an error (10 atoms, 60 k-points): 3.4 min on 16 vCPUs (Intel Xeon).", "Our DFT code, HSE06 DFPT permittivity and Born charges with their ground state (10 atoms, 60 k-points): 7.6 min on 32 vCPUs (AMD EPYC).", "Our DFT code, r²SCAN DFPT Γ-point phonons with their ground state (10 atoms, 60 k-points): 8.9 min on 16 vCPUs (Intel Xeon).", "pydefect, finite-size charge corrections, 3 runs: 2 to 3 s each on 4 vCPUs, summing to 7 s.", "Its runs, timed or not, include those on the perfect crystal, and the semilocal search for the defect's structures."]}}